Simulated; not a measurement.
{"formula": "ZrPt2Al4", "space_group": "Pnma", "property": "electric field gradients and quadrupole couplings", "method": {"name": "r²SCAN", "program": "dft", "known_error": "These runs use's own PAW data, which differ from the ground state's."}, "notes": ["The gradients are for atoms at rest. Vzz is the tensor's principal value of largest size. A coupling is the size of eQVzz/h, for the isotope's tabulated quadrupole moment Q (Stone, IAEA, INDC(NDS)-0833, 2021). A site's number counts its element's sites in the structure's order.", "Spin–orbit coupling is left out, which can move the gradients at and beside Pt. In our tests it moved some heavy elements' by next to nothing, and Bi's in Bi₂Se₃ by over half."], "caution": "Some of these results are doubtful; see the notes after them.", "values": {"sites": {"Zr": {"Vzz_1e21_V_per_m2": 5.06, "asymmetry": 0.27, "isotope": "91Zr", "quadrupole_coupling_size_MHz": 21.5, "highest_NQR_line_MHz": 6.37}, "Pt1": {"Vzz_1e21_V_per_m2": 11.7, "asymmetry": 0.08, "Vzz_axis": "at 62° to its shortest bond (to Al)"}, "Pt2": {"Vzz_1e21_V_per_m2": 10.9, "asymmetry": 0.2, "Vzz_axis": "at 66° to its shortest bond (to Al)"}, "Al1": {"Vzz_1e21_V_per_m2": -2.17, "asymmetry": 0.22, "isotope": "27Al", "quadrupole_coupling_size_MHz": 7.71, "highest_NQR_line_MHz": 2.29}, "Al2": {"Vzz_1e21_V_per_m2": 2.07, "asymmetry": 0.11, "isotope": "27Al", "quadrupole_coupling_size_MHz": 7.36, "highest_NQR_line_MHz": 2.2}, "Al3": {"Vzz_1e21_V_per_m2": -0.78, "asymmetry": 0.74, "isotope": "27Al", "quadrupole_coupling_size_MHz": 2.77, "highest_NQR_line_MHz": 0.765}, "Al4": {"Vzz_1e21_V_per_m2": 2.86, "asymmetry": 0.21, "isotope": "27Al", "quadrupole_coupling_size_MHz": 10.1, "highest_NQR_line_MHz": 3.02}}}, "structure": {"cell": {"a": 16.778, "b": 4.171, "c": 6.614}, "sites": [["Zr", "4c", 0.1408, 0.25, 0.0099], ["Pt", "4c", 0.2157, 0.25, 0.5348], ["Pt", "4c", 0.4632, 0.25, 0.7451], ["Al", "4c", 0.0675, 0.25, 0.4794], ["Al", "4c", 0.3061, 0.25, 0.2357], ["Al", "4c", 0.3156, 0.25, 0.8237], ["Al", "4c", 0.4654, 0.25, 0.3609]], "relaxed_in": "r²SCAN", "starting_structure": "a calculated one from the Alexandria database"}, "ground_state": {"method": "r²SCAN", "program": "dft", "energy_above_hull_meV_per_atom": 32, "magnetic_order": "none"}, "notes_on_the_results": {"notes": ["By Löwdin's projections in the DFT code, Pt1's d orbitals hold 9.02 electrons, and dxy + dx²−y² − (dxz + dyz)/2 − dz² is 0.00, with z along the axis of Vzz; Pt2's d orbitals hold 9.02 electrons, and dxy + dx²−y² − (dxz + dyz)/2 − dz² is −0.03, with z along the axis of Vzz. These counts move charge from anions to cations, so they compare only between sites with like neighbours, and to about 0.03 electron. A positive imbalance makes Vzz more positive, but uneven p orbitals, which aren't counted, often outweigh it.", "The gradient at Pt1 and Pt2 is what is left of large parts that cancel.", "At Zr, Al1, Al2, Al3 and Al4, a coarser mesh of k-points may change the gradient by up to a quarter, or by 0.04 × 10²¹ V/m² where it is small.", "We haven't compared a gradient at Pt1 and Pt2 with measurement, so the known error doesn't cover it."]}, "run_times": {"this_property": ["r²SCAN single point with electric field gradients (28 atoms, 216 k-points): 2.5 min on 4 vCPUs (Intel Xeon).", "r²SCAN single point with electric field gradients on a coarser k-mesh as a check (28 atoms, 120 k-points): 2.0 min on 4 vCPUs (Intel Xeon).", "r²SCAN single point (28 atoms, 192 k-points): 74 s on 16 vCPUs (Intel Xeon).", "Together these used 37 vCPU-minutes."]}}